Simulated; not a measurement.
{"formula": "BaNiCr2O8", "space_group": "R-3", "property": "refractive index and optical absorption", "method": {"name": "r²SCAN+U by independent particles, moved to HSE06's gap, without excitons, local fields, phonons or spin–orbit coupling", "program": "dft", "known_error": "We have no test on magnets, and in our tests on 54 other crystals with direct gaps over 1.2 eV, it missed the refractive index measured below the gap by 3% on average."}, "notes": ["In a magnet one shift for all transitions is crude, and those within an ion's own shell, which colour many such crystals, are missing.", "The onsets share the error of HSE06's gap. In our tests on 44 magnetic insulators of 3d metals, HSE06 missed the measured gap, mostly an edge of absorption, by 0.7 eV on average, and was usually too wide.", "Coordinates of k are in the reciprocal axes of the conventional cell.", "The remaining notes are on the crystal's structure and ground state.", "In our tests on oxides of divalent Mn or Ni, the gap in r²SCAN with a U was mostly too narrow, by up to 1.8 eV.", "r²SCAN+U can choose the wrong magnetic order, or give one to a crystal that really has none."], "caution": "The crystal's structure or ground state is in some doubt; see the notes after the results.", "structure": {"cell": {"a": 5.009, "c": 21.837}, "sites": [["Ba", "3a", 0, 0, 0], ["Ni", "3b", 0, 0, 0.5], ["Cr", "6c", 0, 0, 0.2427], ["O", "6c", 0, 0, 0.318], ["O", "18f", 0.0106, 0.3618, 0.8879]], "relaxed_in": "r²SCAN+U (U = 2.4 eV on Ni and 1 eV on Cr)", "starting_structure": "a calculated one from the Alexandria database"}, "values": {"refractive_index_at_long_wavelengths": 2.18, "electronic_permittivity": 4.75, "refractive_index_at_589_nm": 2.28, "refractive_index_at_589_nm_by_polarisation": {"across c": 2.31, "along c": 2.22}, "birefringence_at_long_wavelengths": 0.071, "birefringence_at_589_nm": 0.084, "abbe_number": 16, "onset_of_direct_absorption_at_1_per_μm_eV": 3.75, "onset_above_band_gap_eV": 0.06, "onset_of_direct_absorption_at_10_per_μm_eV": 3.81, "direct_absorption_at_589_nm_per_μm": 0, "efficiency_of_an_ideal_solar_cell_0.5_μm_thick_by_direct_absorption_percent": 0.4}, "ground_state": {"method": "r²SCAN+U", "program": "dft", "energy_above_hull_meV_per_atom": 31, "magnetic_order": "ferromagnetic", "kind_of_order_is_decided_in_this_method": false}, "notes_on_the_results": {"notes": ["Every transition is moved up by 1.08 eV, which makes the least direct gap 3.75 eV, as in HSE06. The band gap in HSE06 is 3.69 eV, and without a phonon or the flip of a spin nothing is absorbed between the two.", "The transition across r²SCAN+U's least direct gap, at the zone-boundary point k = (0, 0.5, 1), is weak: its Kane energy 2|p|²/m is 0.32 eV, as a mean over polarisations (0.46 across c and 0.04 along c). The first transition at that point whose mean Kane energy is 1 eV or more lies 1.84 eV higher. But absorption is strong just above that gap, so the transition across the least direct gap doesn't describe the edge.", "The polarisations' onsets lie close together: their spread, from where one reaches 1 per μm to where all do, is 0.04 eV.", "Up to 11 eV, the mean ε₂, smoothed, has peaks of 5.8 at 4.7 eV, 4.9 at 6.1 eV, 6.0 at 7.0 eV and 4.1 at 8.7 eV.", "The remaining notes are on the crystal's structure and ground state.", "The magnetic order is undecided, since the lowest states are too close to rank with confidence."]}, "run_times": {"this_property": ["HSE06 single point with band energies (12 atoms, 49 k-points, bands at 6 k-points, spin-polarised): 31 s on 16 vCPUs (AMD EPYC).", "r²SCAN+U single point with independent-particle optics, 2 runs (12 atoms, 256 k-points, spin-polarised): 24 s (1 k-point for the optics, 40 empty bands) and 3.4 min (56 empty bands) on 16 vCPUs (AMD EPYC).", "Together these used 69 vCPU-minutes."]}}